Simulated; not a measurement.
{"formula": "TaMoO4", "space_group": "Cmmm", "property": "surface energy and band edges", "of": {"face": "(1 1 1)", "termination": "2 O, with TaMo at 0.79 Å beneath it as cut"}, "method": {"name": "r²SCAN+U (U = 2.7 eV on Mo) on a slab, with HSE06 for the band edges that are marked so", "program": "dft", "known_error": "Magnets with a gap are untested, and on ten faces of other crystals ionisation energies were on average 0.8 eV too low in r²SCAN and 0.4 eV off in HSE06, and up to 1.7 and 1.1 too low. No slab in those tests had a U."}, "notes": ["The slab was started in the crystal's magnetic order, and no other was tried at the face.", "The moments are sizes, for each element's outermost atoms, however deep those lie. Each is within a sphere whose radius is about 0.4 of its atom's shortest bond, so a change in that bond at the face changes the value by that alone.", "The cut breaks 7.3 Mo–O (2.11 Å) and 7.3 Ta–O (2.01 Å) bonds per nm², for the two new faces together.", "With a U, the d or f electrons at a face may have several states, and no other was sought.", "The slab is bare and stoichiometric. A learned potential (PET-OMat) chose its cut and starting positions, from which r²SCAN+U relaxed it, with its middle held. A reconstruction may have been missed.", "The values leave out spin–orbit coupling.", "The remaining notes are on the crystal's structure and ground state.", "The gap in r²SCAN+U may be too narrow, but a U on Mo or W can also open a gap in a crystal that is really a metal.", "r²SCAN+U can choose the wrong magnetic order, or give one to a crystal that really has none."], "caution": "The crystal's structure or ground state is in some doubt; see the notes after the results.", "structure": {"cell": {"a": 6.749, "b": 6.831, "c": 3.122}, "sites": [["Ta", "2a", 0, 0, 0], ["Mo", "2c", 0.5, 0, 0.5], ["O", "4g", 0.2895, 0, 0], ["O", "4j", 0, 0.1863, 0.5]], "relaxed_in": "r²SCAN+U (U = 2.7 eV on Mo)", "starting_structure": "a calculated one from the Alexandria database", "slab": {"atoms": 72, "thickness_A": 15.7, "surface_cell": {"a": 4.8, "b": 11.45, "gamma": 89.4}}}, "values": {"surface_energy_J_per_m2": 1.5, "ionisation_energy_eV": 5.39, "electron_affinity_eV": 4.07, "ionisation_energy_hse06_eV": 5.18, "electron_affinity_hse06_eV": 3.79, "gap_at_face_eV": 1.32, "tensile_surface_stress_averaged_over_directions_N_per_m": 0.9, "outer_atoms_move_out_from_slab_middle_A": {"O": {"least": -0.1, "greatest": 0.03}}, "moment_within_spheres_of_topmost_atoms_μB": {"Mo": 1.62}, "their_moment_within_spheres_in_the_crystal_μB": {"Mo": 1.72}}, "ground_state": {"method": "r²SCAN+U", "program": "dft", "energy_above_hull_meV_per_atom": 30, "magnetic_order": "antiferromagnetic"}, "notes_on_the_results": {"notes": ["The remaining notes are on the crystal's structure and ground state.", "The crystal lies 30 meV per atom above another structure of this formula, one from our own calculations in space group P-42_1m.", "A U works against bonds between atoms of Mo or W, and favours moments in their place: in our tests with r²SCAN, it removed the pairs of MoO₂'s measured structure, and took the real La₂Mo₂O₇ from 9 to 67 meV per atom above the hull. Here such atoms have moments and lie near enough to bond, so those moments, the structure and any gap may be false, and the crystal may seem more stable than it is."]}, "run_times": {"this_property": ["The learned potential PET-OMat, first guess at the structure, which DFT may not use (12 atoms): 8 s on 4 vCPUs (Intel Xeon).", "The learned potential PET-OMat, screening and relaxations of candidate slabs, 3 runs (at most 96 atoms): from 82 s (1 face) to 11 min (13 faces) on 16 vCPUs (AMD EPYC), summing to 14 min.", "r²SCAN+U relaxation in a fixed cell, 7 runs (spin-polarised, cell with vacuum): from 31 s (48 atoms, 9 k-points, 5 steps) to 4.5 min (72 atoms, 36 k-points, 8 steps) on 16 vCPUs (AMD EPYC), summing to 13 min.", "r²SCAN+U single point, 9 runs (spin-polarised): from 22 s (48 atoms, 6 k-points, cell with vacuum) to 3.2 min (72 atoms, 72 k-points, cell with vacuum) on 16 vCPUs (AMD EPYC), summing to 8.7 min.", "r²SCAN+U single point, 3 runs (spin-polarised): from 10 s (12 atoms, 96 k-points) to 38 s (48 atoms, 4 k-points, cell with vacuum) on 4 vCPUs (AMD EPYC), summing to 62 s.", "r²SCAN+U single point with band energies, 2 runs (72 atoms, spin-polarised, cell with vacuum): 77 s (12 k-points, bands at 16 k-points) and 1.7 min (10 k-points, bands at 22 k-points) on 16 vCPUs (AMD EPYC).", "r²SCAN+U single point with band energies (12 atoms, 54 k-points, bands at 1 k-point, spin-polarised): 6 s on 4 vCPUs (AMD EPYC).", "HSE06 single point with band energies (12 atoms, 54 k-points, bands at 7 k-points, spin-polarised): 28 s on 16 vCPUs (AMD EPYC).", "PBEsol+U single point (12 atoms, 3×3×3 k-mesh, spin-polarised): 4 s on 4 vCPUs (AMD EPYC).", "HSE06 single point, 4 runs (spin-polarised): from 41 s (12 atoms, 54 k-points) to 80 min (48 atoms, 12 k-points, cell with vacuum) on 16 vCPUs (AMD EPYC), summing to 2.2 h.", "Together these used 46 vCPU-hours.", "These runs were for 3 cuts of its faces together."]}}